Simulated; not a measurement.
{"formula": "CuAgAu2", "space_group": "P4/mmm", "property": "orbital make-up of the electronic states", "method": {"name": "r²SCAN, with Löwdin's projections of the states", "program": "our DFT code", "known_error": "In our tests on 61 crystals, our DFT code and VASP agreed within 0.05 eV on a centre and 1 point on a share nine times in ten, but another choice of orbitals often changes a share by 10 to 60% of itself, and typically moves a centre by 0.1 eV, or by 0.3 for an early metal's d and 0.7 for a metal's p."}, "notes": ["Our DFT code projects the states on free atoms' orbitals, made orthogonal by Löwdin's method, and our own script averages over energy, so counts and shares are approximate.", "A shell's centre is the mean energy of the middle 80% of its filled states, over all its element's atoms, and its marks are the means around their 10% and 90% points. Its count includes its share of the bonds, so a formally empty shell has one too.", "Energies are from the Fermi level, and states are counted down to −12 eV. A shell may have gaps between its marks, so its centre is a mean and needn't be a level. Weight in a distant band can pull a mark far out, and the centre too.", "Densities of states are of both spins, and are converged to about 5%, except beside narrow peaks and in dips. Those at the Fermi level are averaged over about 0.1 eV, so beside a steep edge they take in its tail.", "These states are calculated without spin–orbit coupling, which would split Au 5d."], "caution": "Some of these results are doubtful; see the notes after them.", "values": {"filled_shells": {"Cu 3d": {"electrons_per_atom": 9.8, "centre_eV": -2.52, "lower_mark_eV": -4.6, "upper_mark_eV": -1.8}, "Ag 4d": {"electrons_per_atom": 9.9, "centre_eV": -4.65, "lower_mark_eV": -6.3, "upper_mark_eV": -3.1}, "Au 5d": {"electrons_per_atom": 9.8, "centre_eV": -4.63, "lower_mark_eV": -6.4, "upper_mark_eV": -2.5}}, "states_at_the_fermi_level_per_eV_per_atom": 0.27, "mean_states_per_eV_per_atom_in_ranges_from_the_fermi_level": {"−1.5 to 0 eV": 0.28, "−0.3 to 0 eV": 0.27, "0 to 0.3 eV": 0.27, "0 to 1.5 eV": 0.26}, "shares_at_the_fermi_level_percent": {"Au 5d": 16, "Cu 3d": 9, "Ag 4d": 4, "the rest": 71}, "states_at_the_fermi_level_per_eV_per_atom_of_its_element": {"Cu 3d": 0.097, "Ag 4d": 0.039, "Au 5d": 0.085}}, "structure": {"cell": {"a": 2.892, "c": 7.627}, "sites": [["Cu", "1a", 0, 0, 0], ["Ag", "1b", 0, 0, 0.5], ["Au", "2h", 0.5, 0.5, 0.2261]], "relaxed_in": "r²SCAN", "starting_structure": "a calculated one from the Alexandria database"}, "ground_state": {"method": "r²SCAN", "program": "our DFT code", "energy_above_hull_meV_per_atom": 0, "magnetic_order": "none"}, "notes_on_the_results": {"notes": ["Within 1.5 eV of the Fermi level the density of states, per eV and atom and averaged over about 0.1 eV, is highest (0.36) at the lower end of that range. Within 1.5 eV of the Fermi level it is lowest (0.24) at −0.55 eV.", "The rest of the states lies in shells that aren't named, such as most elements' outer s, or in no orbital, as between the atoms. At the Fermi level it is so large that the named shells are a poor description. Most metals' empty p shells aren't projected on, so their neighbours' counts and shares take in part of that weight.", "The remaining notes are on the crystal's structure and ground state.", "The crystal's relaxation began in space group Pmmm with 4 atoms in the primitive cell, and ended within 0.03 Å of the higher symmetry of space group P4/mmm."]}, "run_times": {"this_property": ["Our DFT code, r²SCAN single point with density of states (4 atoms, 720 k-points, 4,761-point k-mesh for the density of states): 21 s on 4 vCPUs (AMD EPYC)."]}}